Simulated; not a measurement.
{"formula": "La2FeGe3", "space_group": "Fmmm", "property": "Bader charges", "method": {"name": "r²SCAN, with Bader's analysis of the density", "program": "our DFT code", "known_error": "In our tests on over 100 crystals, our DFT code's and VASP's mean charges of an element differed by 0.01 e in the median, and by about 0.3 e at most, in perchlorates, where our DFT code's match a calculation with all the electrons."}, "notes": ["A Bader charge is not an oxidation state: in a salt it's usually smaller, and in an alloy it also counts how the atoms share the space.", "Our own script averages the atoms' charges, and gives any maximum of the density on a bond between two like atoms of a non-metal or metalloid to those atoms.", "Electrons between the atoms, as in an electride, count as an atom's unless the density has a maximum there.", "The remaining notes are on the crystal's structure and ground state.", "r²SCAN puts the magnetic metals Cr, Fe and Co too low in energy beside many of their compounds, so one that has been made can seem unstable, most of all where that element is among its competing phases.", "r²SCAN can give a metal moments that are too large, or that the real one lacks, and can choose the wrong order."], "values": {"mean_charges_e": {"La": 1.5, "Fe": -0.23, "Ge": -0.92}, "mean_basin_volumes_Å3": {"La": 23.0, "Fe": 18.3, "Ge": 24.4}}, "structure": {"cell": {"a": 8.539, "b": 8.775, "c": 14.707}, "sites": [["La", "8f", 0.25, 0.25, 0.25], ["La", "8h", 0, 0.2442, 0], ["Fe", "8i", 0, 0, 0.335], ["Ge", "8i", 0, 0, 0.1732], ["Ge", "16n", 0.2393, 0, 0.4139]], "relaxed_in": "r²SCAN", "starting_structure": "a calculated one from the Alexandria database"}, "ground_state": {"method": "r²SCAN", "program": "our DFT code", "energy_above_hull_meV_per_atom": 31, "magnetic_order": "antiferromagnetic"}, "run_times": {"this_property": ["Our DFT code, r²SCAN single point with Bader charges (24 atoms, 180 k-points, spin-polarised): 1.7 min on 16 vCPUs (AMD EPYC)."]}}